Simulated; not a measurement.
{"formula": "As4S3", "space_group": "Pnma", "property": "relaxed structure and ground state", "method": {"name": "revPBE+D3", "program": "dft", "in_general": "The crystal is relaxed with density functional theory in a plane-wave PAW code, using revPBE+D3, with spin. That is revPBE, a GGA functional, with the D3(BJ) correction for dispersion forces. DFT starts from a learned potential's guess (PET-MAD or PET-OMat) where that lies near the starting structure, and from the starting structure too where the guess goes far. A few collinear magnetic orders are tried wherever a moment survives, and the relaxation keeps the starting symmetry unless such an order lowers it. All this is at 0 K, for perfectly ordered crystals, without zero-point energy, spin–orbit coupling or a Hubbard U.", "caveats": ["Another known form has the same space group, so a measurement may be of that."]}, "values": {"volume_Å3_per_atom": 22.93, "density_g_per_cm3": 4.1, "formation_energy_eV_per_atom": -0.051, "band_gap_eV": 1.43, "least_direct_gap_eV": 1.46, "magnetic_order": "none"}, "structure": {"cell": {"a": 8.663, "b": 7.525, "c": 9.85}, "sites": [["As", "4c", 0.0452, 0.25, 0.0781], ["As", "4c", 0.1572, 0.25, 0.5631], ["As", "8d", 0.135, 0.5825, 0.7691], ["S", "4c", 0.4131, 0.25, 0.6172], ["S", "8d", 0.1676, 0.023, 0.4099]], "relaxed_in": "revPBE+D3", "starting_structure": "a measured one from the Crystallography Open Database", "before_relaxation": {"space_group": "Pnma", "cell": {"a": 9.12, "b": 7.99, "c": 10.1}, "sites": [["As", "4c", 0.0188, 0.25, 0.0697], ["As", "4c", 0.1575, 0.25, 0.5587], ["As", "8d", 0.1466, 0.5966, 0.7838], ["S", "4c", 0.3921, 0.25, 0.617], ["S", "8d", 0.1674, 0.0402, 0.4149]]}}, "measured": ["Measured at an unlisted temperature: a = 9.120 Å, b = 7.990 Å and c = 10.100 Å (Journal of the Chemical Society A: Inorganic, Physical, Theoretical, page 1800, 1970; COD 9012835). The relaxed volume is 12.8% smaller. In the measured cell, the relaxed fractional coordinates put every atom within 0.26 Å of its measured place. One As atom's 2 nearest As in the measured crystal lie at a mean of 2.45 Å, and in the relaxed one the same atoms lie at a mean of 2.51 Å. One As atom's 3 nearest S in the measured crystal lie at a mean of 2.22 Å, and in the relaxed one the same atoms lie at a mean of 2.28 Å. Either the calculation or the measurement may be at fault, since published coordinates are often much less sure than the cell."], "notes_on_the_results": {"notes": ["Relaxed As₄S₃: space group Pnma, 28 atoms in the primitive cell, 22.93 Å³ per atom, 4.10 g/cm³", "Neighbours: As1 has 1 S at 2.24 Å and 2 As at 2.51 Å. As2 has 3 S at 2.28 Å [AsS₃ trigonal pyramid]. As3 has 1 S at 2.25 Å and 2 As at 2.51 and 2.52 Å. S1 has 2 As at 2.24 and 2.28 Å (107° apart). S2 has 2 As at 2.25 and 2.28 Å (107° apart).", "The strongest bonds, judged by their lengths, form separate As₄S₃ groups, and the shortest contact between those is As–S at 3.19 Å.", "DFT ends in this structure both from the starting structure and from a learned potential's guess.", "Formation energy: −0.051 eV per atom, from grey As (space group R-3m) and orthorhombic S₈ (space group Fddd).", "Magnetism: no moments survive from a start with parallel spins.", "Band gap (revPBE+D3): 1.43 eV, indirect, from a point near k = (0, 0.15, 0) to Γ. At their nearest, the two edges' k-points lie 0.12 Å⁻¹ apart. The least direct gap is 1.46 eV, at a point near k = (0, 0.12, 0). Here k is in the reciprocal axes of the conventional cell."]}, "run_times": {"this_calculation": ["revPBE+D3 single point, 2 runs (28 atoms, 3×3×3 k-mesh, spin-polarised): 91 to 95 s each on 4 vCPUs (Intel Xeon).", "revPBE+D3 relaxation, 3 runs (28 atoms): from 5 s (3×3×3 k-mesh, 2 steps) to 43 s (3×3×3 k-mesh, 11 steps) on 16 vCPUs, summing to 57 s.", "revPBE+D3 relaxation, 2 runs (28 atoms, 12 k-points): 28 s (7 steps) and 34 s (6 steps) on 4 vCPUs (Intel Xeon).", "revPBE+D3 single point with band energies, 2 runs (28 atoms, 3×3×3 k-mesh): 11 s (bands at 42 k-points) and 14 s (bands at 20 k-points) on 16 vCPUs.", "revPBE+D3 single point with band energies (28 atoms, 3×3×3 k-mesh, bands at 11 k-points): 33 s on 4 vCPUs (Intel Xeon).", "s-dftd3, D3 dispersion energies at several volumes (28 atoms): 1 s on 4 vCPUs (AMD EPYC).", "Together these used 41 vCPU-minutes."]}}